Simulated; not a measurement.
{"formula": "TbNi2Ge2", "space_group": "I4/mmm", "property": "Bader charges", "method": {"name": "r²SCAN, with Bader's analysis of the density", "program": "our DFT code", "known_error": "In our tests on ten compounds of lanthanides with 4f in the core, our DFT code's charge on the lanthanide was 0.03 to 0.08 e higher than VASP's, and no other element's differed by more."}, "notes": ["A Bader charge is not an oxidation state: in a salt it's usually smaller, and in an alloy it also counts how the atoms share the space.", "Our own script averages the atoms' charges, and gives any maximum of the density on a bond between two like atoms of a non-metal or metalloid to those atoms.", "Electrons between the atoms, as in an electride, count as an atom's unless the density has a maximum there.", "The remaining notes are on the crystal's structure and ground state.", "Tb is calculated as trivalent, with its 4f electrons held in the core, so their moment and levels are left out. Its PAW file is pslibrary's, regenerated with an added f projector that was set by agreement with VASP."], "values": {"mean_charges_e": {"Tb": 1.64, "Ni": -0.35, "Ge": -0.47}, "mean_basin_volumes_Å3": {"Tb": 16.6, "Ni": 13.7, "Ge": 17.8}}, "structure": {"cell": {"a": 4.046, "c": 9.722}, "sites": [["Tb", "2a", 0, 0, 0], ["Ni", "4d", 0, 0.5, 0.25], ["Ge", "4e", 0, 0, 0.3703]], "relaxed_in": "r²SCAN", "starting_structure": "a calculated one from the Materials Project"}, "ground_state": {"method": "r²SCAN", "program": "our DFT code", "energy_above_hull_meV_per_atom": 0, "magnetic_order_without_4f_moments": "none"}, "run_times": {"this_property": ["Our DFT code, r²SCAN single point with Bader charges (5 atoms, 1,125 k-points): 17 s on 4 vCPUs (AMD EPYC)."]}}